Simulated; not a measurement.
{"formula": "Sr3RhO6", "space_group": "C2/m", "property": "magnetic ground state among collinear orders", "method": {"name": "r²SCAN", "program": "dft", "known_error": "On insulators without a U in our tests, it told rightly whether a magnet has a net moment or is an antiferromagnet in 124 of 135, missed measured ordered moments by 0.4 μB on average, and gave an order to 9 of 22 that really have none. Its competing phases and elements may have used any of our builds. Put on one zero, their energies agreed within 0.13 meV per atom in nine of ten, but about one magnetic run in fifty ended in another state."}, "notes": ["The moments are spins alone, and a site's is that within a sphere whose radius is about 0.4 of its atom's shortest bond. That holds only a third to three quarters of a 4d or 5d ion's spin.", "A label such as O1 counts that element's sites, in the structure's order."], "caution": "Some of these results are doubtful; see the notes after them.", "structure": {"cell": {"a": 9.997, "b": 5.842, "c": 5.994, "beta": 123.18}, "sites": [["Sr", "2a", 0, 0, 0], ["Sr", "4i", 0.2421, 0, 0.7216], ["Rh", "2d", 0, 0.5, 0.5], ["O", "4i", 0.2867, 0, 0.1835], ["O", "8j", 0.0617, 0.2689, 0.344]], "relaxed_in": "r²SCAN", "starting_structure": "a calculated one from the Alexandria database"}, "values": {"magnetic_order": "antiferromagnetic", "kind_of_order_is_decided_in_this_method": true, "net_moment_μB_per_formula_unit": 0.0, "site_moments_μB": {"Rh": [1.3, -1.3], "O1": [0.21, -0.21], "O2": [0.15, -0.15]}, "list_of_orders": [{"order": "the ground state's order (spins opposed in half of the Rh–Rh pairs at 5.79 Å and all at 5.99 Å)", "energy_meV_per_magnetic_atom": -22}, {"order": "spins opposed in half of the Rh–Rh pairs at 5.79 Å and none at 5.99 Å", "energy_meV_per_magnetic_atom": -21}, {"order": "spins opposed in all of the Rh–Rh pairs at 5.79 Å and none at 5.99 Å", "energy_meV_per_magnetic_atom": -17.6}, {"order": "spins opposed in all of the Rh–Rh pairs at 5.79 Å and all at 5.99 Å", "energy_meV_per_magnetic_atom": -12.7}, {"order": "parallel spins", "energy_meV_per_magnetic_atom": 0}]}, "ground_state": {"method": "r²SCAN", "program": "dft", "energy_above_hull_meV_per_atom": 36}, "notes_on_the_results": {"notes": ["By their coarse meshes of k-points, the list's energies can be several meV off.", "Spins are opposed in half of the Rh–Rh pairs at 5.79 Å and in all at 5.84 Å. The spins form alternating (1 1 −1) layers, 4.2 Å apart.", "This is the lowest state found from seven collinear starts. The list's distances and energies, per Rh, are from rougher runs with fewer k-points, on the structure relaxed from parallel spins. With the full k-points, and relaxed only where that promised a gain, this state lies 22 meV per Rh below parallel spins. Relaxing this order promised next to no gain, so its structure is the one to which the parallel start relaxed. The list leaves out further states, from −8.4 up.", "Without a U, the gap in r²SCAN of a compound with moments on an open d shell can be several times too narrow.", "The ground state leaves out spin–orbit coupling, which is strong on Rh, and can change or remove the moments, and with them the order and any gap."]}}